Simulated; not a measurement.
{"material": "amorphous Hf₀.₉Si₀.₁O₂ on Si₃Ge", "family": "amorphous insulators on silicon, germanium and other cubic channels", "design": {"channel": "Si3Ge", "host": "Hf", "guest": "Si", "share": 0.1, "nitrogen": 0}, "what": "one cell of amorphous Hf₀.₉Si₀.₁O₂", "formula": "Hf30O66Si3", "method": "Quenched from the melt with the learned potential PET-MAD, which also gave the vibrations, and relaxed with its cell in r²SCAN (our DFT code). The gap with vibrations is from one snapshot, so its difference from the gap at rest is noisy. A gap is at Γ. It passes over one filled level for every 20 anions, and up to as many empty ones that are spread over fewer than ten atoms. The optical permittivity is from r²SCAN in VASP.", "check_against_measurements": {"summary": "This method failed its check, against internal photoemission from one group on 12 channels and photoemission from seven groups on silicon. Between channels, a change in the insulator's conduction edge over the channel's valence edge was 0.68 eV off (root mean square), where 0.5 was allowed and predicting no change gives 0.70. A change of insulator was 0.69 eV off for electrons, against 0.64, and 0.87 for holes, against 0.92. Without silica, both were about twice as far off as predicting no change. Against internal photoemission, the conduction edges of insulators other than silica lay 0.5 eV too low on silicon, on average, and 0.5 eV too high on germanium. Barriers for holes were 0.7 eV too high on average, and Al₂O₃'s and HfO₂'s on silicon 0.9 to 2.3 eV too high. Nine of the alloy channels weren't compared, SiGe among them. The channel's gap, which the barrier for electrons subtracts, is unchecked, as are the density, the permittivity and the bonds.", "properties": {}}, "caveats": ["By our own rule, a cell is partly crystallised if its cations' strongest Bragg peak is over half a perfect crystal's. Glassy ones have 0.15 to 0.4 of it, and some lie between.", "The hybrid's gaps of these glasses can miss those of real films by about 2 eV either way. Silica's is 9.9 eV against a measured 8.9 (Afanas'ev and Stesmans, 2000)."], "quench_ps": 13.8, "partly_crystallised": false, "density_g_cm3": 8.449, "optical_permittivity_zz": 3.996, "gap_ev": {"r2scan": 4.691, "hse06": 5.808, "dielectric_dependent_pbe0": 6.571, "dielectric_dependent_pbe0_with_vibrations": 6.356}, "cations": {"Hf": {"anions_around": 6.5, "median_bond_angstrom": 2.111}, "Si": {"anions_around": 4.0, "median_bond_angstrom": 1.632}}, "largest_force_left_ev_angstrom": 0.061, "structure_from_learned_potential": {"lattice_angstrom": [[10.867, 0.0, 0.0], [0.0, 10.867, 0.0], [0.0, 0.0, 10.867]], "sites_fractional": [["O", 0.6539, 0.422, 0.6425], ["O", 0.8024, 0.8141, 0.2938], ["O", 0.7592, 0.7413, 0.0734], ["Hf", 0.0237, 0.7367, 0.7171], ["Hf", 0.8497, 0.8988, 0.1414], ["O", 0.1709, 0.0526, 0.2724], ["Hf", 0.7394, 0.0209, 0.6612], ["Hf", 0.8235, 0.1907, 0.2907], ["O", 0.453, 0.7129, 0.9001], ["O", 0.3301, 0.9355, 0.5186], ["Hf", 0.1277, 0.8153, 0.9863], ["O", 0.1378, 0.0702, 0.5017], ["O", 0.2368, 0.3962, 0.8966], ["Hf", 0.3438, 0.0274, 0.9827], ["O", 0.4429, 0.3287, 0.808], ["O", 0.1312, 0.0134, 0.0012], ["O", 0.7347, 0.9543, 0.0008], ["Si", 0.3402, 0.7579, 0.8216], ["O", 0.5065, 0.951, 0.0782], ["O", 0.9203, 0.0652, 0.1456], ["Hf", 0.3542, 0.4371, 0.3654], ["Hf", 0.3298, 0.1091, 0.4207], ["O", 0.275, 0.1146, 0.821], ["O", 0.424, 0.998, 0.2995], ["O", 0.156, 0.6886, 0.5828], ["O", 0.4132, 0.3922, 0.1854], ["O", 0.0449, 0.8912, 0.8262], ["O", 0.5558, 0.5399, 0.3073], ["Hf", 0.6734, 0.6793, 0.2492], ["O", 0.7348, 0.6371, 0.4292], ["Hf", 0.5989, 0.9739, 0.4035], ["O", 0.1517, 0.6328, 0.083], ["Hf", 0.6083, 0.4044, 0.1887], ["O", 0.7586, 0.9254, 0.5005], ["Hf", 0.6307, 0.3319, 0.8154], ["Hf", 0.284, 0.2912, 0.7115], ["Hf", 0.4032, 0.9902, 0.6917], ["O", 0.6031, 0.6861, 0.6404], ["O", 0.2839, 0.8941, 0.8533], ["Hf", 0.3076, 0.7513, 0.5084], ["O", 0.5596, 0.9788, 0.5951], ["O", 0.5248, 0.1472, 0.4289], ["Hf", 0.6293, 0.2706, 0.5197], ["Hf", 0.824, 0.589, 0.9787], ["Hf", 0.5891, 0.5566, 0.5136], ["Hf", 0.9852, 0.1822, 0.5564], ["O", 0.9565, 0.09, 0.3807], ["O", 0.0109, 0.8114, 0.1307], ["O", 0.7925, 0.1735, 0.5013], ["O", 0.7777, 0.4266, 0.8916], ["O", 0.2484, 0.4159, 0.5802], ["O", 0.5015, 0.9689, 0.852], ["O", 0.9735, 0.6816, 0.9061], ["O", 0.8467, 0.6808, 0.6575], ["O", 0.9897, 0.6305, 0.4004], ["O", 0.6985, 0.6643, 0.8609], ["Hf", 0.597, 0.8166, 0.9613], ["Hf", 0.1105, 0.5288, 0.9108], ["O", 0.9769, 0.8569, 0.5925], ["O", 0.3623, 0.1599, 0.606], ["Hf", 0.8655, 0.3009, 0.0076], ["O", 0.9142, 0.0883, 0.7083], ["O", 0.0077, 0.2034, 0.9479], ["O", 0.7284, 0.1956, 0.9145], ["O", 0.2816, 0.2732, 0.3657], ["O", 0.4915, 0.3881, 0.4794], ["O", 0.7223, 0.8678, 0.7637], ["O", 0.2743, 0.7627, 0.3171], ["O", 0.9692, 0.4608, 0.0072], ["O", 0.283, 0.8662, 0.0836], ["O", 0.7239, 0.2528, 0.1333], ["O", 0.7003, 0.3267, 0.346], ["O", 0.6431, 0.1848, 0.6915], ["O", 0.0545, 0.5324, 0.726], ["O", 0.7439, 0.5234, 0.1451], ["O", 0.6994, 0.0461, 0.2484], ["O", 0.5624, 0.3955, 0.0018], ["Hf", 0.3837, 0.3316, 0.0036], ["Hf", 0.0743, 0.081, 0.8251], ["O", 0.0453, 0.8588, 0.3646], ["O", 0.2623, 0.1972, 0.0697], ["O", 0.1933, 0.5347, 0.3589], ["O", 0.3788, 0.7845, 0.6813], ["Hf", 0.0918, 0.1518, 0.1286], ["O", 0.5514, 0.8035, 0.3476], ["Hf", 0.1119, 0.6874, 0.2662], ["Hf", 0.6389, 0.0994, 0.0534], ["Si", 0.0784, 0.0021, 0.3795], ["Hf", 0.8771, 0.7713, 0.465], ["O", 0.5364, 0.7244, 0.1228], ["O", 0.9597, 0.2821, 0.1854], ["O", 0.4113, 0.6065, 0.4843], ["O", 0.9905, 0.3546, 0.5059], ["Hf", 0.4149, 0.838, 0.2106], ["O", 0.2093, 0.6849, 0.8459], ["O", 0.4768, 0.1692, 0.002], ["Si", 0.7178, 0.7225, 0.7231], ["Hf", 0.0937, 0.5027, 0.5329], ["O", 0.107, 0.2224, 0.7]]}, "structure_after_r2scan": {"lattice_angstrom": [[10.852, -0.023, 0.064], [-0.023, 11.027, 0.046], [0.064, 0.046, 10.667]], "sites_fractional": [["O", 0.6519, 0.4174, 0.6425], ["O", 0.7946, 0.8177, 0.295], ["O", 0.7649, 0.7431, 0.0701], ["Hf", 0.0271, 0.7394, 0.7158], ["Hf", 0.8511, 0.8995, 0.1411], ["O", 0.1713, 0.0497, 0.2758], ["Hf", 0.7351, 0.0187, 0.6672], ["Hf", 0.8228, 0.1899, 0.294], ["O", 0.4567, 0.7228, 0.9001], ["O", 0.3326, 0.9378, 0.5144], ["Hf", 0.1294, 0.818, 0.986], ["O", 0.1352, 0.0667, 0.5088], ["O", 0.2373, 0.3987, 0.899], ["Hf", 0.347, 0.0297, 0.9827], ["O", 0.4421, 0.3254, 0.8067], ["O", 0.1325, 0.0138, 0.002], ["O", 0.7389, 0.958, 0.9984], ["Si", 0.3438, 0.7632, 0.8195], ["O", 0.5106, 0.9493, 0.0743], ["O", 0.9207, 0.0648, 0.1461], ["Hf", 0.3459, 0.4324, 0.3721], ["Hf", 0.3283, 0.1074, 0.4139], ["O", 0.2756, 0.1152, 0.8189], ["O", 0.4246, 0.9983, 0.2918], ["O", 0.1608, 0.6929, 0.5786], ["O", 0.413, 0.3905, 0.1881], ["O", 0.048, 0.8915, 0.8259], ["O", 0.5563, 0.5401, 0.3073], ["Hf", 0.6726, 0.6788, 0.2472], ["O", 0.7331, 0.6371, 0.4289], ["Hf", 0.5956, 0.9714, 0.4042], ["O", 0.152, 0.6355, 0.0837], ["Hf", 0.608, 0.4038, 0.1917], ["O", 0.757, 0.9256, 0.5049], ["Hf", 0.6321, 0.3305, 0.8176], ["Hf", 0.2838, 0.2917, 0.7084], ["Hf", 0.3984, 0.9953, 0.6904], ["O", 0.6012, 0.679, 0.6395], ["O", 0.2871, 0.8983, 0.8478], ["Hf", 0.3159, 0.7514, 0.5069], ["O", 0.5596, 0.9829, 0.5953], ["O", 0.5242, 0.1446, 0.4226], ["Hf", 0.6237, 0.2659, 0.5204], ["Hf", 0.8253, 0.5872, 0.9773], ["Hf", 0.5875, 0.5505, 0.5123], ["Hf", 0.9835, 0.1835, 0.558], ["O", 0.9566, 0.0892, 0.3834], ["O", 0.0114, 0.8129, 0.1314], ["O", 0.7905, 0.1732, 0.5017], ["O", 0.781, 0.425, 0.8896], ["O", 0.2457, 0.4142, 0.5724], ["O", 0.504, 0.9786, 0.8477], ["O", 0.9759, 0.6813, 0.9058], ["O", 0.8463, 0.6827, 0.6575], ["O", 0.9867, 0.632, 0.4047], ["O", 0.6967, 0.6558, 0.8618], ["Hf", 0.6034, 0.8213, 0.9561], ["Hf", 0.1145, 0.5324, 0.9137], ["O", 0.9747, 0.8572, 0.5933], ["O", 0.3616, 0.1633, 0.6009], ["Hf", 0.8689, 0.3015, 0.0076], ["O", 0.9126, 0.0857, 0.7106], ["O", 0.0105, 0.2034, 0.9482], ["O", 0.7335, 0.1963, 0.9153], ["O", 0.2748, 0.2699, 0.3627], ["O", 0.4883, 0.3835, 0.4792], ["O", 0.7119, 0.8593, 0.7677], ["O", 0.2737, 0.7623, 0.3157], ["O", 0.9711, 0.4615, 0.0074], ["O", 0.2853, 0.8673, 0.0805], ["O", 0.7245, 0.2536, 0.1358], ["O", 0.7011, 0.3286, 0.3498], ["O", 0.6418, 0.1827, 0.6946], ["O", 0.0573, 0.5362, 0.725], ["O", 0.742, 0.5248, 0.1444], ["O", 0.7, 0.046, 0.249], ["O", 0.5637, 0.3933, 0.001], ["Hf", 0.3842, 0.3297, 0.005], ["Hf", 0.0744, 0.0806, 0.8247], ["O", 0.04, 0.8598, 0.364], ["O", 0.2639, 0.1945, 0.0695], ["O", 0.1895, 0.5345, 0.3555], ["O", 0.3865, 0.7889, 0.6779], ["Hf", 0.0919, 0.1504, 0.1304], ["O", 0.5439, 0.8021, 0.3535], ["Hf", 0.1116, 0.6881, 0.2682], ["Hf", 0.6415, 0.0996, 0.0555], ["Si", 0.0762, 0.9997, 0.3853], ["Hf", 0.8722, 0.7724, 0.4663], ["O", 0.5396, 0.7269, 0.1223], ["O", 0.9612, 0.2797, 0.1879], ["O", 0.4089, 0.6006, 0.4879], ["O", 0.9897, 0.3549, 0.5076], ["Hf", 0.4162, 0.8376, 0.2085], ["O", 0.2136, 0.6895, 0.8453], ["O", 0.48, 0.1698, 0.0064], ["Si", 0.7144, 0.7161, 0.723], ["Hf", 0.0883, 0.5043, 0.5319], ["O", 0.1068, 0.2232, 0.7004]]}, "run_times": ["r²SCAN and HSE06 on the channel's crystal in our DFT code (8 atoms): 120 s on 16 vCPUs (Intel Xeon).", "melt, quench and vibrations of the glass with PET-MAD, 6 runs (99 atoms): 1,576 to 2,757 s each on 4 vCPUs (AMD EPYC).", "r²SCAN relaxation of the glass in our DFT code, 6 runs (99 atoms): 158 to 299 s each on 16 vCPUs (AMD EPYC, Intel Xeon).", "levels of the glass in our DFT code, once with HSE06 and twice with dielectric-dependent PBE0, 6 runs (99 atoms): 419 to 753 s each on 16 vCPUs (AMD EPYC, Intel Xeon).", "melt and quench of the insulator on the channel with PET-MAD, 10 runs (218 atoms): 478 to 1,137 s each on 16 vCPUs (AMD EPYC, Intel Xeon).", "r²SCAN relaxation of the stack in our DFT code, 10 runs (218 atoms): 146 to 485 s each on 16 vCPUs (AMD EPYC, Intel Xeon)."]}